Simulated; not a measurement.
{"formula": "Ba2BiMnTe5", "space_group": "Cmc2_1", "property": "magnetic ground state among collinear orders", "method": {"name": "r²SCAN+rVV10", "program": "dft", "known_error": "On metals of V to Ni other than oxides and halides in our tests, it told rightly whether a magnet has a net moment or is an antiferromagnet in 82 of 96, made strong magnets' net moments 14% too large on average, and gave moments to 13 of 22 that have no magnetic order. Its competing phases and elements may have used any of our builds. Put on one zero, their energies agreed within 0.13 meV per atom in nine of ten, but about one magnetic run in fifty ended in another state."}, "notes": ["The moments are spins alone, and a site's is that within a sphere whose radius is about 0.4 of its atom's shortest bond.", "A label such as Te1 counts that element's sites, in the structure's order.", "The values with spin–orbit coupling rest on a further run, with no atom moved and the spins started along c. All the others leave it out.", "The polarisation is averaged over about 0.1 eV.", "r²SCAN+rVV10 can give a metal moments that are too large, or that the real one lacks, and can choose the wrong order."], "caution": "Some of these results are doubtful; see the notes after them.", "values": {"magnetic_order": "ferromagnetic", "kind_of_order_is_decided_in_this_method": true, "net_moment_μB_per_formula_unit": 4.0, "magnetisation_T": 0.15, "site_moments_μB": {"Mn": 4.1, "Te1": -0.12, "Te2": -0.04, "Te5": -0.1}, "spin_polarisation_at_fermi_level_percent": 100, "whole_band_gap_of_the_insulating_spin_eV": 1.75, "with_spin_orbit": {"sizes_of_spin_moments_μB": {"Mn": 4.11}, "net_spin_moment_μB_per_formula_unit": 4.05}, "without_it_on_the_same_k_points": {"sizes_of_spin_moments_μB": {"Mn": 4.1}, "net_spin_moment_μB_per_formula_unit": 4.0}, "list_of_orders": [{"order": "parallel spins", "energy_meV_per_magnetic_atom": 0}, {"order": "spins opposed in none of the Mn–Mn pairs at 4.61 Å, none at 7.31 Å and all at 10.24 Å", "energy_meV_per_magnetic_atom": 4.2}, {"order": "spins opposed in none of the Mn–Mn pairs at 4.61 Å, 1/4 at 7.31 Å and all at 10.24 Å", "energy_meV_per_magnetic_atom": 14.7}, {"order": "spins opposed in none of the Mn–Mn pairs at 4.61 Å, half at 7.31 Å and none at 10.24 Å", "energy_meV_per_magnetic_atom": 20}, {"order": "spins opposed in all of the Mn–Mn pairs at 4.61 Å, all at 7.31 Å and half at 10.24 Å", "energy_meV_per_magnetic_atom": 42}]}, "structure": {"cell": {"a": 4.607, "b": 19.957, "c": 13.933}, "sites": [["Ba", "4a", 0, 0.1172, 0], ["Ba", "4a", 0, 0.1245, 0.3593], ["Bi", "4a", 0, 0.2004, 0.6624], ["Mn", "4a", 0, 0.4445, 0.2708], ["Te", "4a", 0, 0.0248, 0.6804], ["Te", "4a", 0, 0.2938, 0.0136], ["Te", "4a", 0, 0.3132, 0.3234], ["Te", "4a", 0, 0.3475, 0.6788], ["Te", "4a", 0, 0.4938, 0.938]], "relaxed_in": "r²SCAN+rVV10", "starting_structure": "a calculated one from the Alexandria database"}, "ground_state": {"method": "r²SCAN+rVV10", "program": "dft", "energy_above_hull_meV_per_atom": 51}, "notes_on_the_results": {"notes": ["By their coarse meshes of k-points, the list's energies can be several meV off.", "This is the lowest state found from ten collinear starts. The list's distances and energies, per Mn, are from rougher runs with fewer k-points, on the structure relaxed from parallel spins. With the two compared states relaxed and with the full k-points, the best other state lies 6.2 meV per Mn higher. The list leaves out further states, from +25 up.", "It is a half-metal, with its gap in the minority spin."]}}